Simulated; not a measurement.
{"formula": "FeSn4", "space_group": "I4/mmm", "property": "magnetic ordering temperature, exchange couplings and magnons", "method": {"name": "r²SCAN linear response, with a classical Monte Carlo", "program": "The DFT code and UppASD 6.0.2"}, "notes": ["The spins are turned slightly, with all the electrons free to relax, and the energy is mapped on E = −Σ J e·e over pairs of unit vectors, so a positive J favours parallel spins.", "The response is on a k-mesh of 384 points, with 112 empty bands and a smearing of 0.1 eV.", "The model leaves out anisotropy, which can hold a collinear order against a small gain.", "The Curie–Weiss temperature is much rougher than an ordering temperature, and can have the wrong sign where couplings compete.", "A coupling's neighbours are the number of such pairs that an atom of its first site has, on average.", "The values leave out spin–orbit coupling.", "The remaining notes are on the crystal's structure and ground state.", "r²SCAN puts the magnetic metals Cr, Fe and Co too low in energy beside many of their compounds, so one that has been made can seem unstable, most of all where that element is among its competing phases. r²SCAN puts grey tin, the reference for Sn, about 0.1 eV per atom too far below white tin, the metal (against the real difference in Mehl et al., arXiv:2010.07168). So a metal's formation energy can be about 0.1 eV too high for each Sn atom, as our fit to measured intermetallics also finds, with a wide scatter. That changes its energy above the hull only where elemental Sn is a competing phase.", "r²SCAN can give a metal moments that are too large, or that the real one lacks, and can choose the wrong order."], "caution": "Some of these results are doubtful; see the notes after them.", "structure": {"cell": {"a": 4.421, "c": 12.288}, "sites": [["Fe", "2a", 0, 0, 0], ["Sn", "8g", 0, 0.5, 0.1299]], "relaxed_in": "r²SCAN", "starting_structure": "a calculated one from the Alexandria database"}, "values": {"curie_temperature_K": null, "mean_field_temperature_K": null, "curie_weiss_temperature_K": 73, "model_keeps_the_order": false, "magnon_bandwidth_meV": null, "mean_spins_with_what_they_induce_μB": {"Fe": 1.85}, "chief_couplings": [{"pair": "Fe–Fe", "distance_Å": 4.42, "neighbours": 4, "J_meV": -13.4}, {"pair": "Fe–Fe", "distance_Å": 6.25, "neighbours": 2, "J_meV": -0.9}, {"pair": "Fe–Fe", "distance_Å": 6.25, "neighbours": 2, "J_meV": 0.9}, {"pair": "Fe–Fe", "distance_Å": 6.89, "neighbours": 8, "J_meV": 6.0}, {"pair": "Fe–Fe", "distance_Å": 8.84, "neighbours": 4, "J_meV": 2.0}, {"pair": "Fe–Fe", "distance_Å": 9.31, "neighbours": 16, "J_meV": 1.2}, {"pair": "Fe–Fe", "distance_Å": 9.89, "neighbours": 4, "J_meV": 1.1}, {"pair": "Fe–Fe", "distance_Å": 9.89, "neighbours": 4, "J_meV": 0.6}, {"pair": "Fe–Fe", "distance_Å": 12.29, "neighbours": 2, "J_meV": -3.8}]}, "ground_state": {"method": "r²SCAN", "program": "dft", "energy_above_hull_meV_per_atom": 153, "magnetic_order": "ferromagnetic", "kind_of_order_is_decided_in_this_method": false}, "notes_on_the_results": {"notes": ["In this calculation it is a metal.", "All of one atom's couplings add up to: Fe +18.8 meV. The model fades them out between 7 and 14 Å, and each sum is of the faded ones, though the chief couplings are given whole.", "Cooled in UppASD, the model ends in a spiral with a period of about 6.2 Å, 19 meV per spin below this order. That gain is 67.3% of the cooled state's energy. In that state the Fe–Fe pairs at 4.42 Å that are parallel in this order have a mean cosine of −1.00, and the Fe–Fe pairs at 6.89 Å that are parallel in this order have a mean cosine of 0.00.", "In a classical Monte Carlo (UppASD) the cooled state orders at 119 K, against 222 K in mean field. Since that state isn't the collinear order that was calculated, neither of its temperatures is given as a value. Couplings from small turns may not hold so far from the calculated order, so they suggest only that turning some spins would lower it.", "The remaining notes are on the crystal's structure and ground state.", "The crystal's relaxation began in space group Ccce with 10 atoms in the primitive cell, and ended within 0.03 Å of the higher symmetry of space group I4/mmm.", "The magnetic order is undecided, since the lowest states are too close to rank with confidence."]}, "run_times": {"this_property": ["r²SCAN single point (10 atoms, 72 k-points, spin-polarised, light settings): 10 s on 4 vCPUs (AMD EPYC).", "r²SCAN single point with exchange couplings (10 atoms, 384 k-points, spin-polarised): 23 min on 16 vCPUs (AMD EPYC).", "UppASD, classical Heisenberg Monte Carlo temperature scan with the model's ground state (2 spins and 102 couplings per cell, supercells of some thousands of spins): 52 s on 16 vCPUs (AMD EPYC).", "Together these used 6.3 vCPU-hours."]}}